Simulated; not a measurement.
{"formula": "Cu2MgSnS4", "space_group": "I-42m", "property": "point defect", "of": {"defect": "S vacancy"}, "method": {"name": "r²SCAN supercell at one k-point, searched from several starting structures in PBEsol, corrected for its size, and set against HSE06's band edges", "program": "VASP 6.6.1, with our DFT code for the band edges and the permittivity, and pydefect 0.10.1 for the correction", "known_error": "Seven anion vacancies' levels were 0.6 eV from measured ones on average; formation energies were 0.5 eV off for Schottky and Frenkel pairs, nearly all in halides, and a like calculation of neutral oxygen vacancies was 0.8 eV off."}, "notes": ["Charges from +2 to 0 were calculated, in a supercell of 48 atoms whose images lie 10.3 Å apart. There, at one mean-value k-point, away from Γ, VASP relaxed six defect structures with PBEsol, and then, with r²SCAN, the best at each charge that the defect held. A relaxation stops, often at its first step in the second functional, once it is predicted to gain under 4 meV more in the first or 8 meV in the second, and that gain is counted. One that runs out of steps may have up to 50 meV left. The size correction (after Kumagai and Oba) uses a static permittivity of 9.9 to 10.2 by axis.", "The remaining notes are on the crystal's structure and ground state.", "r²SCAN puts Cu's and Ag's filled d levels too high, so such a compound's gap is typically 0.6 to 1.1 eV too narrow, and can close."], "caution": "Some of these results are doubtful; see the notes after them.", "structure": {"cell": {"a": 5.523, "c": 10.813}, "sites": [["Cu", "4d", 0, 0.5, 0.25], ["Mg", "2a", 0, 0, 0], ["Sn", "2b", 0, 0, 0.5], ["S", "8i", 0.2484, 0.2484, 0.3641]], "relaxed_in": "r²SCAN", "starting_structure": "a calculated one, made by putting other elements into a structure from the Materials Project or the Crystallography Open Database and relaxing it with the learned potential PET-OMat"}, "values": {"host_band_gap_eV": 1.48, "stable_charges": [0], "further_charges_may_be_stable": true, "transition_levels": [], "formation_energy_with_fermi_level_at_valence_band_top_eV": {"0": 1.22}, "formation_energy_with_fermi_level_in_mid_gap_eV": 1.22, "growth_for_these_energies": {"favours_the_defect": "most", "chemical_potentials_from_elements_at_0_K_eV": {"S": -0.84}, "in_equilibrium_with": ["the phases into which the crystal would decompose, in its place", "elemental Cu", "solid SnS from the Materials Project", "solid Cu₃SnS₄ from Alexandria"]}, "opposite_growth": {"chemical_potentials_from_elements_at_0_K_eV": {"S": -0.61}, "in_equilibrium_with": ["the phases into which the crystal would decompose, in its place", "solid MgS from the Materials Project", "solid SnS from the Materials Project", "solid Cu₃SnS₄ from Alexandria", "solid Cu₂MgSn₃S₈ (structure by analogy)"], "adds_to_formation_energy_eV": 0.22}}, "ground_state": {"method": "r²SCAN", "program": "our DFT code", "energy_above_hull_meV_per_atom": 19, "magnetic_order": "none"}, "notes_on_the_results": {"notes": ["Aligned by the mean electrostatic potential, HSE06's valence-band top lies 0.73 eV below r²SCAN's, and its conduction-band bottom 0.11 eV above r²SCAN's, whose gap is 0.64 eV with the supercell's settings. These values leave out spin–orbit coupling, which narrows the ground state's gap by 0.03 eV. Unless it is said below, a deep level stays put while those edges move, so its depth changes by that edge's shift.", "The defect is neutral at every Fermi level, with no level in the gap.", "At a charge of 0, its 2 nearest Cu (at first 2.31 Å away) move about 0.6 Å outwards, its nearest Sn (at first 2.43 Å away) moves about 0.5 Å inwards, and its nearest Mg (at first 2.45 Å away) moves by under 0.05 Å on average.", "These energies put the crystal 19 meV per atom above its competing phases of other formulas, which is within the functional's error, so it is taken as level with them, which narrows the chemical potentials' range or fixes them.", "No run was made at a negative charge, since the search stops where PBEsol shows no level of the defect's own for more electrons, so such a state isn't ruled out."]}, "run_times": {"this_property": ["Our DFT code, HSE06 single point with band energies (8 atoms, 5×5×5 k-mesh, bands at 1 k-point): 47 s on 16 vCPUs (AMD EPYC).", "Our DFT code, r²SCAN single point with band energies (8 atoms, 147 k-points, bands at 4 k-points): 9 s on 4 vCPUs (AMD EPYC).", "Our DFT code, r²SCAN DFPT Γ-point phonons, permittivity and Born charges with their ground state (8 atoms, 245 k-points, 980-point k-mesh for the density and further k-points of its own for the field's response): 80 s on 16 vCPUs (AMD EPYC).", "pydefect, finite-size charge corrections, 3 runs: 2 to 3 s each on 4 vCPUs (AMD EPYC), summing to 8 s.", "Its runs, timed or not, include those on the perfect crystal, and any on an element, but not those behind its hull of competing phases."]}}